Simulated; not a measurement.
{"formula": "CaNiSi", "space_group": "C2/m", "property": "band gap", "method": {"name": "HSE06, without phonons or spin–orbit coupling", "program": "dft", "known_error": "In our tests HSE06 closed several narrow gaps, of up to 0.3 eV, and an optical one of 0.75 eV. A zero can also be false where the real crystal has a lower symmetry."}, "structure": {"cell": {"a": 10.485, "b": 4.034, "c": 7.003, "beta": 130.37}, "sites": [["Ca", "4i", 0.0598, 0, 0.3268], ["Ni", "4i", 0.2668, 0, 0.1355], ["Si", "4i", 0.3425, 0, 0.8967]], "relaxed_in": "r²SCAN", "starting_structure": "a calculated one from the Alexandria database"}, "values": {"band_gap_eV": 0.0}, "ground_state": {"method": "r²SCAN", "program": "dft", "energy_above_hull_meV_per_atom": 56, "band_gap_eV": 0.0, "magnetic_order": "none"}, "notes_on_the_results": {"notes": ["The remaining notes are on the crystal's structure and ground state.", "The crystal lies 56 meV per atom above another structure of this formula, one built by analogy with a form of CaPdSi, in space group P2_1/c."]}, "run_times": {"this_property": ["HSE06 single point with band energies (6 atoms, 144 k-points, bands at 9 k-points): 16 s on 16 vCPUs (Intel Xeon)."]}}